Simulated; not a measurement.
{"formula": "Ni2Al", "space_group": "C2/m", "property": "relaxed structure and formation energy", "method": {"name": "r²SCAN", "program": "dft", "known_error": "On alloys and other crystals with few anions or none in our tests, it missed measured formation enthalpies by 0.05 eV per atom and volumes by 1.5% on average. Its competing phases and elements may have used any of our builds. Put on one zero, their energies agreed within 0.13 meV per atom in nine of ten, but about one magnetic run in fifty ended in another state."}, "notes": ["A learned potential took the relaxation's first steps, and DFT finished it. No distortion of lower symmetry was looked for, except any that an order of spins or orbitals brings, so the crystal may be unstable against one.", "The hull is built from a list of measured and predicted phases of these elements, in the same method. Most of those were relaxed by a learned potential and then loosely by DFT, which in a few left the potential's cell as it was.", "In our tests the cohesive energies of 22 transition metals missed by 0.4 eV per atom on average, and a compound carries its elements' errors in proportion.", "The states at the Fermi level are averaged over about 0.1 eV.", "A label such as Ni1 counts that element's sites, in the structure's order.", "The formation energy is relative to ferromagnetic fcc Ni and fcc Al."], "values": {"formation_energy_eV_per_atom": -0.499, "energy_above_hull_meV_per_atom": 15, "cohesive_energy_eV_per_atom": 4.8, "band_gap_eV": 0.0, "states_at_fermi_level_per_eV_per_atom": 0.44, "unenhanced_sommerfeld_coefficient_mJ_per_K2_per_mol_of_atoms": 1.04, "density_g_per_cm3": 7.11, "volume_Å3_per_atom": 11.23, "magnetic_order": "none", "dimensions_of_bonding": 3, "is_polar": false, "nearest_neighbours_Å": {"Ni–Al": 2.42, "Ni–Ni": 2.45}, "neighbours": {"Ni1": "8 Ni (2 at 2.45, 2 at 2.48 and 4 at 2.52 Å) and 4 Al at 2.52 Å [cuboctahedron]", "Ni2": "6 Ni (2 at 2.48 and 4 at 2.60 Å) and 6 Al (4 at 2.48 and 2 at 2.57 Å) [cuboctahedron]", "Ni3": "5 Al at 2.42 to 2.52 Å and 7 Ni at 2.45 to 2.64 Å [cuboctahedron]", "Al": "10 Ni at 2.42 to 2.57 Å and 2 Al at 2.80 Å [cuboctahedron]"}, "lowest_mixture_of_other_formulas": [{"formula": "Ni5Al3", "space_group": "Cmmm", "share_of_atoms": 0.667, "formation_energy_eV_per_atom": -0.559, "structure_is_from": "the Materials Project"}, {"formula": "Ni3Al", "space_group": "Pm-3m", "share_of_atoms": 0.333, "formation_energy_eV_per_atom": -0.424, "structure_is_from": "the Materials Project"}], "energy_above_that_mixture_meV_per_atom": 15}, "structure": {"cell": {"a": 7.562, "b": 3.681, "c": 4.958, "beta": 102.44}, "sites": [["Ni", "2a", 0, 0, 0], ["Ni", "2c", 0, 0, 0.5], ["Ni", "4i", 0.3278, 0, 0.1779], ["Al", "4i", 0.344, 0, 0.6902]], "relaxed_in": "r²SCAN", "before_relaxation": {"source": "a calculated one from the Alexandria database", "space_group": "C2/m", "cell": {"a": 7.675, "b": 3.707, "c": 5.019, "beta": 102.81}, "sites": [["Ni", "2a", 0, 0, 0], ["Ni", "2c", 0, 0, 0.5], ["Ni", "4i", 0.3277, 0, 0.1788], ["Al", "4i", 0.3445, 0, 0.6914]]}}, "notes_on_the_results": {"notes": ["Another structure of this formula, one built by analogy with a form of Pt₂Al, in space group Pmma, lies 15 meV per atom below the crystal. That structure has a formation energy of −0.515 eV per atom and 11.2 Å³ per atom, and is listed with 24 atoms in its primitive cell. On its own mesh of k-points, that structure's gap is zero in r²SCAN.", "No lower state came from starting with parallel or opposed spins."]}, "run_times": {"relaxation_and_ground_state": ["The learned potential PET-OMat, first guess at the structure, which DFT may not use (6 atoms): 9 s on 4 vCPUs (AMD EPYC).", "r²SCAN single point, 8 runs (6 atoms): from 8 s (480 k-points, light settings) to 22 s (1,470 k-points) on 4 vCPUs (AMD EPYC), summing to 1.7 min.", "r²SCAN single point, 4 runs (12 atoms, spin-polarised, light settings): from 7 s (240 k-points) to 13 s (270 k-points) on 16 vCPUs (AMD EPYC), summing to 37 s.", "r²SCAN relaxation (6 atoms, 576 k-points, 5 steps): 8 s on 16 vCPUs (AMD EPYC).", "r²SCAN single point with band energies (6 atoms, 648 k-points, bands at 871 k-points): 8 s on 16 vCPUs (AMD EPYC).", "Together these used 22 vCPU-minutes."]}}